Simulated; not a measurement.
{"formula": "V12Ge3Sb", "space_group": "Pmmm", "property": "Bader charges", "method": {"name": "r²SCAN, with Bader's analysis of the density", "program": "our DFT code", "known_error": "In our tests on over 100 crystals, our DFT code's and VASP's mean charges of an element differed by 0.01 e in the median, and by about 0.3 e at most, in perchlorates, where our DFT code's match a calculation with all the electrons."}, "notes": ["Sites are numbered by element in the order of the structure's list, and are given only where an element's atoms differ by 0.05 e or more.", "A Bader charge is not an oxidation state: in a salt it's usually smaller, and in an alloy it also counts how the atoms share the space.", "Our own script averages the atoms' charges, and gives any maximum of the density on a bond between two like atoms of a non-metal or metalloid to those atoms.", "Electrons between the atoms, as in an electride, count as an atom's unless the density has a maximum there.", "The values leave out spin–orbit coupling."], "caution": "The crystal's structure or ground state is in some doubt; see the notes after the results.", "values": {"mean_charges_e": {"V": 0.46, "Ge": -1.37, "Sb": -1.41}, "charges_of_unlike_sites_e": {"Ge1": -1.41, "Ge2": -1.36}, "mean_basin_volumes_Å3": {"V": 11.8, "Ge": 18.3, "Sb": 22.0}}, "structure": {"cell": {"a": 4.779, "b": 4.799, "c": 9.531}, "sites": [["V", "2i", 0.2553, 0, 0], ["V", "2j", 0.2405, 0, 0.5], ["V", "2r", 0, 0.5, 0.1242], ["V", "2r", 0, 0.5, 0.3675], ["V", "4v", 0.5, 0.2451, 0.2428], ["Ge", "1f", 0.5, 0.5, 0], ["Ge", "2q", 0, 0, 0.249], ["Sb", "1h", 0.5, 0.5, 0.5]], "relaxed_in": "r²SCAN", "starting_structure": "a calculated one from the Alexandria database"}, "ground_state": {"method": "r²SCAN", "program": "our DFT code", "energy_above_hull_meV_per_atom": 10, "magnetic_order": "ferrimagnetic", "kind_of_order_is_decided_in_this_method": false}, "notes_on_the_results": {"notes": ["The remaining notes are on the crystal's structure and ground state.", "The magnetic order is undecided, since the lowest states are too close to rank with confidence. DFT often gives a metal weak moments that the real one lacks, so this one's may not be real."]}, "run_times": {"this_property": ["Our DFT code, r²SCAN single point with Bader charges (16 atoms, 448 k-points, spin-polarised): 6.0 min on 16 vCPUs (AMD EPYC)."]}}